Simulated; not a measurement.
{"formula": "Nb3B4", "space_group": "Immm", "property": "relaxed structure and formation energy", "method": {"name": "r²SCAN", "program": "dft", "known_error": "On alloys and other crystals with few anions or none in our tests, it missed measured formation enthalpies by 0.05 eV per atom and volumes by 1.5% on average."}, "notes": ["A learned potential took the relaxation's first steps, and DFT finished it. No distortion of lower symmetry was looked for, except any that an order of spins or orbitals brings, so the crystal may be unstable against one.", "The hull is built from a list of measured and predicted phases of these elements, in the same method. Most of those were relaxed by a learned potential and then loosely by DFT, which in a few left the potential's cell as it was.", "In our tests the cohesive energies of 22 transition metals missed by 0.4 eV per atom on average, and a compound carries its elements' errors in proportion.", "The states at the Fermi level are averaged over about 0.1 eV.", "A label such as Nb1 counts that element's sites, in the structure's order.", "The formation energy is relative to bcc Nb and α-rhombohedral B.", "Our list of phases has no other structure of this formula, so none was compared."], "structure": {"cell": {"a": 3.145, "b": 3.304, "c": 14.088}, "sites": [["Nb", "2a", 0, 0, 0], ["Nb", "4j", 0.5, 0, 0.185], ["B", "4i", 0, 0, 0.4359], ["B", "4j", 0.5, 0, 0.3675]], "relaxed_in": "r²SCAN", "before_relaxation": {"source": "a calculated one from the Materials Project", "space_group": "Immm", "cell": {"a": 3.155, "b": 3.317, "c": 14.155}, "sites": [["Nb", "2a", 0, 0, 0], ["Nb", "4j", 0.5, 0, 0.1848], ["B", "4i", 0, 0, 0.4356], ["B", "4j", 0.5, 0, 0.3677]]}}, "values": {"formation_energy_eV_per_atom": -0.837, "energy_above_hull_meV_per_atom": 0, "cohesive_energy_eV_per_atom": 7.13, "band_gap_eV": 0.0, "states_at_fermi_level_per_eV_per_atom": 0.28, "unenhanced_sommerfeld_coefficient_mJ_per_K2_per_mol_of_atoms": 0.65, "density_g_per_cm3": 7.3, "volume_Å3_per_atom": 10.46, "magnetic_order": "none", "dimensions_of_bonding": 3, "is_polar": false, "nearest_neighbours_Å": {"B–B": 1.81, "Nb–B": 2.37}, "neighbours": {"Nb1": "12 B (8 at 2.45 and 4 at 2.49 Å) and 8 Nb (4 at 3.04, 2 at 3.14 and 2 at 3.30 Å)", "Nb2": "7 B (2 at 2.37, 4 at 2.40 and 1 at 2.57 Å) and 10 Nb at 2.93 to 3.30 Å", "B1": "3 B (1 at 1.81 and 2 at 1.84 Å) and 6 Nb (2 at 2.37 and 4 at 2.45 Å)", "B2": "2 B at 1.84 Å (117° apart) and 7 Nb (4 at 2.40, 2 at 2.49 and 1 at 2.57 Å)"}, "lowest_mixture_of_other_formulas": [{"formula": "Nb5B6", "space_group": "Cmmm", "share_of_atoms": 0.524, "formation_energy_eV_per_atom": -0.842, "structure_is_from": "the Materials Project"}, {"formula": "Nb2B3", "space_group": "Cmcm", "share_of_atoms": 0.476, "formation_energy_eV_per_atom": -0.819, "structure_is_from": "the Materials Project"}], "energy_above_that_mixture_meV_per_atom": -6}, "measured": ["The measured hardness is 22.5 GPa, a Vickers hardness, under 0.29 N (quoted by Akopov, thesis, 2018).", "Measured: band gap 0 eV (metallic, no gap).", "Measured: density 7.277 g/cm³ (X-ray density).", "Measured: density 7.28 g/cm³ (orthorhombic, theoretical density from lattice).", "Measured: volume 10.97 Å³/atom (diffraction)."], "notes_on_the_results": {"notes": ["The relaxed crystal is itself among the listed phases, one from the Materials Project, and the Materials Project or the COD lists a sample in its space group.", "No lower state came from starting with parallel spins."]}, "run_times": {"relaxation_and_ground_state": ["r²SCAN single point, 5 runs (7 atoms): from 3 s (480 k-points, light settings) to 11 s (480 k-points, spin-polarised, light settings) on 4 vCPUs (AMD EPYC), summing to 37 s.", "r²SCAN relaxation (7 atoms, 512 k-points, 7 steps): 24 s on 4 vCPUs (AMD EPYC).", "r²SCAN single point with band energies (7 atoms, 640 k-points, bands at 512 k-points): 8 s on 16 vCPUs (AMD EPYC).", "Together these used 6.2 vCPU-minutes."]}}